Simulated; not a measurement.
{"formula": "CdBeSe2", "space_group": "Cm", "property": "electronic permittivity and Born charges", "method": {"name": "HSE06 perturbation theory, with the ions held, on the structure from r²SCAN", "program": "dft", "known_error": "In our tests of HSE06 on 19 crystals without moments, the electronic permittivity was typically 2% from the measured one, and at worst 35% too low."}, "notes": ["The indices and the reflectance, at normal incidence, hold well below the gap and above the vibrations, and the polarisability is by Clausius and Mossotti's relation. A single permittivity is a mean over directions, and the single index and the reflectance follow from the mean electronic permittivity. The principal indices are listed lowest first, and the birefringence is their spread.", "Tensors have x along a and y in the plane of a and b, and a Born tensor is that of the atom at its site's listed position, with a row for each direction of the field. An element's sites are numbered in the structure's order.", "The structure's stability wasn't tested in HSE06.", "The remaining notes are on the crystal's structure and ground state.", "The gap in r²SCAN is typically 20 to 30% too narrow, by our tests."], "caution": "Some of these results are doubtful; see the notes after them.", "values": {"electronic_permittivity": 5.97, "refractive_index": 2.44, "principal_refractive_indices": [2.418, 2.42, 2.494], "birefringence": 0.075, "reflectance_below_the_gap": 0.176, "electronic_polarisability_Å3_per_formula_unit": 13.3, "electronic_permittivity_tensor": [[5.86, 0, -0.02], [0, 5.85, 0], [-0.02, 0, 6.22]], "born_charges_e": [{"site": "Cd1", "mean": 2.16, "tensor": [[2.12, 0, 0.14], [0, 2.01, 0], [-0.04, 0, 2.36]]}, {"site": "Cd2", "mean": 2.18, "tensor": [[2.17, 0, -0.06], [0, 2.01, 0], [0.18, 0, 2.36]]}, {"site": "Be1", "mean": 1.8, "tensor": [[1.83, 0, -0.21], [0, 1.81, 0], [-0.04, 0, 1.76]]}, {"site": "Be2", "mean": 1.78, "tensor": [[1.78, 0, 0.07], [0, 1.97, 0], [-0.21, 0, 1.59]]}, {"site": "Se1", "mean": -1.96, "tensor": [[-1.73, 0, -0.03], [0, -2.2, 0], [-0.15, 0, -1.95]]}, {"site": "Se2", "mean": -2.05, "tensor": [[-1.93, 0, 0.07], [0, -1.78, 0], [0.17, 0, -2.43]]}, {"site": "Se3", "mean": -2.0, "tensor": [[-2.25, 0, 0.12], [0, -1.76, 0], [0.15, 0, -1.98]]}, {"site": "Se4", "mean": -1.92, "tensor": [[-1.99, 0, -0.11], [0, -2.07, 0], [-0.07, 0, -1.7]]}]}, "structure": {"cell": {"a": 13.064, "b": 3.915, "c": 7.059, "beta": 98.6}, "sites": [["Cd", "2a", 0, 0, 0], ["Cd", "2a", 0.2383, 0, 0.7205], ["Be", "2a", 0.4878, 0, 0.471], ["Be", "2a", 0.7481, 0, 0.2425], ["Se", "2a", 0.2039, 0, 0.0798], ["Se", "2a", 0.4415, 0, 0.7605], ["Se", "2a", 0.6611, 0, 0.4945], ["Se", "2a", 0.9221, 0, 0.3238]], "relaxed_in": "r²SCAN", "starting_structure": "a calculated one from the Alexandria database"}, "ground_state": {"method": "r²SCAN", "program": "dft", "energy_above_hull_meV_per_atom": 55, "magnetic_order": "none"}, "notes_on_the_results": {"notes": ["Those differ slightly, which adds to the error of any difference between the runs, and can by itself fail a check.", "The field's first k-mesh was too coarse, so HSE06's response is from a finer one."]}, "run_times": {"this_property": ["HSE06 single point (8 atoms, 24 k-points): 12 s on 16 vCPUs (Intel Xeon).", "HSE06 DFPT permittivity and Born charges with their ground state (8 atoms, 24 k-points): 9.2 min on 16 vCPUs (Intel Xeon).", "r²SCAN DFPT permittivity and Born charges with their ground state (8 atoms, 24 k-points): 2.3 min on 4 vCPUs (Intel Xeon).", "r²SCAN DFPT permittivity and Born charges with their ground state (8 atoms, 80 k-points, 270-point k-mesh for the density and further k-points of its own for the field's response): 53 s on 16 vCPUs (AMD EPYC).", "HSE06 DFPT permittivity and Born charges with their ground state (8 atoms, 96 k-points, further k-points of its own for the field's response): 3.7 min on 32 vCPUs (Intel Xeon).", "Together these used 4.9 vCPU-hours."]}}